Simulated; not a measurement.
{"formula": "DyCrTeO6", "space_group": "P-31c", "property": "Bader charges", "method": {"name": "r²SCAN+U (U = 1 eV on Cr), with Bader's analysis of the density", "program": "our DFT code", "known_error": "In our tests on ten compounds of lanthanides with 4f in the core, our DFT code's charge on the lanthanide was 0.03 to 0.08 e higher than VASP's, and no other element's differed by more."}, "notes": ["A Bader charge is not an oxidation state: in a salt it's usually smaller, and in an alloy it also counts how the atoms share the space.", "Our own script averages the atoms' charges, and gives any maximum of the density on a bond between two like atoms of a non-metal or metalloid to those atoms.", "The values leave out spin–orbit coupling.", "The remaining notes are on the crystal's structure and ground state.", "Dy is calculated as trivalent, with its 4f electrons held in the core, so their moment and levels are left out. Its PAW file is pslibrary's, regenerated with an added f projector that was set by agreement with VASP.", "In our tests on oxides, the gap in r²SCAN with a U missed measured ones by 0.5 eV on average, and was about as often too wide as too narrow.", "The ground state's values with spin–orbit coupling are our DFT code's without it, plus the changes that VASP finds in r²SCAN+U, since our DFT code can't add it with our PAW files that hold 4f electrons in the core.", "r²SCAN+U can choose the wrong magnetic order, or give one to a crystal that really has none."], "caution": "The crystal's structure or ground state is in some doubt; see the notes after the results.", "structure": {"cell": {"a": 5.119, "c": 9.716}, "sites": [["Dy", "2b", 0, 0, 0], ["Cr", "2c", "1/3", "2/3", 0.25], ["Te", "2d", "2/3", "1/3", 0.25], ["O", "12i", 0.009, 0.3653, 0.6401]], "relaxed_in": "r²SCAN+U (U = 1 eV on Cr)", "starting_structure": "a calculated one from the Materials Project"}, "values": {"mean_charges_e": {"Dy": 2.33, "Cr": 1.89, "Te": 3.44, "O": -1.28}, "mean_basin_volumes_Å3": {"Dy": 13.9, "Cr": 7.7, "Te": 8.4, "O": 13.4}}, "ground_state": {"method": "r²SCAN+U", "program": "our DFT code", "energy_above_hull_meV_per_atom": 0, "magnetic_order_without_4f_moments": "antiferromagnetic"}, "notes_on_the_results": {"notes": ["The remaining notes are on the crystal's structure and ground state.", "Learned potentials relaxed some other structures of this formula and put them higher, and DFT didn't calculate them, so one may still be lower."]}, "run_times": {"this_property": ["Our DFT code, r²SCAN+U single point with Bader charges (36 atoms, 128 k-points, spin-polarised): 96 s on 16 vCPUs (AMD EPYC)."]}}